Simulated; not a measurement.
{"formula": "InBr", "space_group": "Cmcm", "property": "relaxed structure and ground state", "method": {"name": "r²SCANh", "program": "dft", "in_general": "The crystal is relaxed with density functional theory in a plane-wave PAW code, using r²SCANh, a hybrid of r²SCAN with a tenth of exact exchange, with spin. DFT starts from a learned potential's guess (PET-MAD or PET-OMat) where that lies near the starting structure, and from the starting structure too where the guess goes far. A few collinear magnetic orders are tried wherever a moment survives, and the relaxation keeps the starting symmetry unless such an order lowers it. All this is at 0 K, for perfectly ordered crystals, without zero-point energy, spin–orbit coupling, a Hubbard U or long-range dispersion forces. Here r²SCAN relaxes each crystal first and searches its magnetic orders. r²SCANh then relaxes it again on a coarser k-mesh, and its energy is corrected to the usual mesh by the change that r²SCAN shows between the two. That leaves an error of about 2 meV per atom in an insulator, and up to 20 in a metal. Where both functionals give a crystal no moments and a gap of over 0.15 eV, and r²SCAN shows that the coarser mesh displaces its structure, that is corrected in the same way."}, "values": {"volume_Å3_per_atom": 32.83, "density_g_per_cm3": 4.92, "formation_energy_eV_per_atom": -0.784, "band_gap_eV": 1.77, "least_direct_gap_eV": 2.12, "magnetic_order": "none"}, "structure": {"cell": {"a": 4.558, "b": 12.5, "c": 4.61}, "sites": [["In", "4c", 0, 0.1093, 0.25], ["Br", "4c", 0, 0.3478, 0.25]], "relaxed_in": "r²SCANh", "starting_structure": "a measured one from the Crystallography Open Database", "before_relaxation": {"space_group": "Cmcm", "cell": {"a": 4.46, "b": 12.39, "c": 4.73}, "sites": [["In", "4c", 0, 0.114, 0.25], ["Br", "4c", 0, 0.34, 0.25]]}}, "measured": ["Measured at an unlisted temperature: a = 4.460 Å, b = 12.390 Å and c = 4.730 Å (Wyckoff, Crystal Structures, volume 1, 1963; COD 9008982). The relaxed volume is 0.5% larger. In the measured cell, the relaxed fractional coordinates put every atom within 0.10 Å of its measured place."], "notes_on_the_results": {"notes": ["Relaxed InBr: space group Cmcm, 4 atoms in the primitive cell, 32.83 Å³ per atom, 4.92 g/cm³", "Neighbours: In has 5 Br (1 at 2.98 and 4 at 3.29 Å) and 2 In at 3.57 Å. Br has 5 In (1 at 2.98 and 4 at 3.29 Å).", "The strongest bonds, judged by their lengths, form layers, and the shortest contact between those is In–In at 3.57 Å.", "Formation energy: −0.784 eV per atom, from tetragonal In (space group I4/mmm) and solid Br₂ (space group Cmce).", "Magnetism: no moments.", "r²SCAN had relaxed the crystal to 32.54 Å³ per atom.", "Band gap (r²SCANh): 1.77 eV, indirect, from a point near k = (0.53, 0.08, 0) to a point near k = (0, 1, 0.35). The least direct gap is 2.12 eV, at a point near k = (0, 1, 0.35). On this structure r²SCAN's gap is 1.37 eV, and its least direct gap is 1.69 eV. Here k is in the reciprocal axes of the conventional cell."]}, "run_times": {"this_calculation": ["r²SCAN single point, 3 runs (4 atoms): from 2 s (36 k-points) to 10 s (64 k-points, spin-polarised) on 4 vCPUs, summing to 16 s.", "r²SCAN relaxation, 2 runs (4 atoms): 16 s (288 k-points, 5 steps) and 23 s (64 k-points, 8 steps) on 4 vCPUs.", "r²SCANh relaxation (4 atoms, 36 k-points, 6 steps): 34 s on 16 vCPUs (Intel Xeon).", "r²SCAN single point with band energies, 3 runs (4 atoms, 72 k-points): from 5 s (bands at 13 k-points) to 9 s (bands at 100 k-points) on 4 vCPUs (Intel Xeon), summing to 20 s.", "r²SCANh single point with band energies (4 atoms, 144 k-points, bands at 5 k-points): 45 s on 16 vCPUs (Intel Xeon).", "Together these used 26 vCPU-minutes."]}}